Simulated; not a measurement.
{"material": "amorphous Si₆₆Al₁₂P₁₂Y₁₀ oxide", "nominal_atomic_percent": {"Al": 4.07, "O": 66.1, "P": 4.07, "Si": 22.37, "Y": 3.39}, "how_its_cells_were_made": "The learned potential PET-MAD-S 1.6 cooled 6 melts of about 102 atoms (starting temperature 4100 to 4400 K) at 89 to 97 K/ps, with its pressure corrected to DFT's, to 45% of their starting temperature, and then to 300 K in a few ps. VASP, in r²SCAN+rVV10 without spin, then relaxed each glass's atoms and volume at 0 K. Springs kept the hot anions from pairing. So fast a quench leaves more disorder than a real glass has, and the composition may really crystallise or unmix.", "cell": "Number 4 of 6. One cell's values scatter about the glass's.", "atoms_in_the_cell": {"Al": 4, "O": 69, "P": 5, "Si": 23, "Y": 3}, "structure": {"method": "A learned potential's quench, last relaxed in r²SCAN+rVV10 by our DFT code.", "cubic_cell_side_angstrom": 11.471, "positions_angstrom": {"Al": [[4.11, 5.09, 1.98], [9.04, 3.34, 0.15], [0.6, 11.02, 3.55], [8.43, 2.14, 2.92]], "O": [[8.33, 5.63, 5.47], [6.84, 9.17, 8.05], [7.8, 3.24, 6.41], [2.18, 6.83, 10.42], [0.96, 3.89, 10.63], [1.18, 8.31, 0.94], [9.71, 8.75, 8.7], [7.68, 8.1, 6.05], [0.89, 8.25, 5.33], [6.35, 11.46, 3.48], [5.56, 4.1, 1.9], [1.77, 10.5, 2.4], [7.58, 11.06, 5.69], [3.21, 1.07, 6.55], [5.87, 4.17, 7.96], [7.39, 2.03, 8.65], [8.1, 11.14, 9.5], [2.95, 4.28, 0.99], [0.82, 9.2, 9.23], [5.19, 2.27, 0.24], [0.1, 3.02, 8.29], [10.45, 9.71, 6.17], [8.4, 3.53, 3.88], [4.21, 0.62, 2.1], [4.5, 6.65, 1.36], [10.55, 5.23, 9.13], [1.77, 10.6, 11.29], [3.75, 3.38, 5.81], [11.43, 1.12, 3.18], [0.65, 3.3, 1.76], [6.34, 6.75, 7.68], [10.98, 9.67, 3.76], [7.99, 9.67, 3.63], [11.06, 7.24, 10.6], [7.66, 7.2, 3.51], [3.29, 8.06, 3.22], [9.97, 7.63, 4.85], [2.4, 10.2, 7.31], [10.22, 9.73, 11.02], [8.48, 6.84, 10.15], [4.59, 1.56, 4.47], [6.06, 4.34, 4.87], [4.1, 10.48, 4.39], [2.67, 1.51, 0.05], [1.61, 5.19, 8.43], [9.77, 4.88, 0.05], [5.14, 8.45, 6.26], [9.88, 0.93, 8.24], [8.11, 8.59, 1.2], [4.63, 11.29, 11.09], [3.78, 5.09, 3.72], [3.65, 9.18, 0.86], [8.69, 0.6, 3.68], [0.81, 5.76, 0.97], [2.51, 7.68, 7.95], [0.09, 1.06, 0.56], [3.48, 9.45, 9.61], [1.61, 11.01, 5.0], [5.82, 8.91, 10.83], [5.52, 1.87, 6.8], [5.76, 8.75, 2.48], [9.65, 2.46, 1.66], [0.65, 0.82, 7.03], [4.13, 5.86, 8.92], [0.86, 0.85, 9.57], [9.28, 2.09, 10.46], [7.3, 3.62, 0.16], [4.38, 5.74, 6.3], [6.94, 2.02, 2.0]], "P": [[7.66, 11.06, 4.19], [10.99, 8.84, 5.06], [6.25, 3.04, 1.09], [4.27, 1.95, 5.9], [6.4, 8.17, 7.01]], "Si": [[4.74, 0.15, 3.56], [10.81, 8.91, 9.85], [2.59, 6.36, 8.92], [4.49, 9.69, 10.86], [9.78, 6.0, 10.36], [2.0, 9.67, 1.1], [11.24, 1.96, 1.85], [5.17, 5.61, 7.73], [4.5, 4.71, 5.05], [4.15, 1.04, 0.54], [6.69, 2.86, 7.5], [7.38, 8.52, 2.57], [2.28, 9.17, 8.59], [7.67, 4.2, 5.11], [1.9, 0.03, 6.46], [1.39, 4.26, 0.71], [4.37, 8.06, 2.06], [1.33, 0.67, 11.1], [8.43, 7.14, 4.93], [0.42, 4.34, 9.15], [8.61, 1.17, 9.35], [11.44, 1.43, 8.35], [0.99, 7.03, 0.03]], "Y": [[3.08, 8.78, 5.17], [7.99, 8.96, 10.57], [8.77, 10.23, 7.44]]}}, "density": {"method": "The volume that VASP's r²SCAN+rVV10 gave after the learned potential's quench.", "known_error": "It was 4% from the measured density (root mean square) in 45 oxide glasses and dense films.", "g_per_cm3": 2.51}, "thermal_conductivity": {"method": "Calculated by the harmonic theory of Allen and Feldman, in r²SCAN+rVV10 without spin, by our plane-wave PAW DFT code. That relaxed the cell's atoms again at its volume, to 0.003 eV/Å, and found its force constants by perturbation theory, at 500 eV and Γ. They were interpolated to 4×4×4 wavevectors, with the long-ranged forces of the Born charges. A mode's diffusivity sums its couplings to the others by the heat flux, and we gave that sum's delta function a Gaussian's standard deviation of 1.4 meV, which is four spacings of the lower half of the modes. The modes have Bose–Einstein statistics, and the structure is frozen at every temperature. Anharmonicity, the long free paths of sound waves, any electrons' heat and a film's interfaces are left out.", "known_error": "It usually reads low, and it failed its check on films. For about 55 bulk oxide glasses at room temperature, it gave a median 0.8 of the measured value, and 0.65 to 1.1 for eight in ten. About a quarter of those were measured as diffusivities, which we multiplied by our own heat capacities. For 19 oxide and nitride films the median was 0.8 too, but that range was 0.5 to 1.6, and it predicted the changes between one laboratory's films no better than assuming none. In–Zn and In–Ga–Zn oxides read 0.45 to 0.75, and no oxide of Hf or Zr could be checked. Other temperatures are nearly unchecked, and the cold values can be much lower still, as Si₃N₄'s was at 100 K.", "at_300_k_w_per_m_k": 0.83, "along_x_y_and_z_at_300_k_w_per_m_k": [0.842, 0.931, 0.718], "by_temperature_w_per_m_k": {"100 K": 0.437, "150 K": 0.593, "200 K": 0.699, "250 K": 0.774, "300 K": 0.83, "400 K": 0.908, "500 K": 0.959, "600 K": 0.992}}, "dielectric_response": {"method": "Perturbation theory in r²SCAN+rVV10 by our DFT code, on a shifted 2×2×2 mesh, with the ions' part from the harmonic modes at Γ. One soft mode can dominate that part in a cell.", "known_error": "These weren't themselves checked against measurements. In 356 oxide cells both constants were a median 2% above those of a method in VASP, whose static constant erred by about 25% against measured oxides. That one was 1.6 to 1.8 times too high for five of nine films with much La or Zr, and only 0.4 to 0.6 of the four highest measured constants, those of Nb₂O₅, SrTa₂O₆, LaLuO₃ and a bismuth borate.", "electronic_dielectric_constant": 2.3, "static_dielectric_constant": 4.79, "mean_born_charges_e": {"Al": 2.74, "O": -1.66, "P": 3.55, "Si": 3.24, "Y": 3.64}}, "run_times": ["r²SCAN+rVV10 relaxation, perturbation theory with a field and Allen–Feldman sums in our DFT code (104 atoms): 546 s on 16 vCPUs (AMD EPYC)."]}